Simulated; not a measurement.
{"formula": "SrPtGa6", "space_group": "P4/mmm", "property": "electric field gradients and quadrupole couplings", "method": {"name": "r²SCAN", "program": "dft", "known_error": "These runs use's own PAW data, which differ from the ground state's."}, "notes": ["The gradients are for atoms at rest. Vzz is the tensor's principal value of largest size. A coupling is the size of eQVzz/h, for the isotope's tabulated quadrupole moment Q (Stone, IAEA, INDC(NDS)-0833, 2021). A site's number counts its element's sites in the structure's order.", "Spin–orbit coupling is left out, which can move the gradients at and beside Pt. In our tests it moved some heavy elements' by next to nothing, and Bi's in Bi₂Se₃ by over half.", "We haven't compared a gradient at Pt with measurement, so the known error doesn't cover it."], "caution": "Some of these results are doubtful; see the notes after them.", "values": {"sites": {"Sr": {"Vzz_1e21_V_per_m2": 2.95, "asymmetry": 0.0, "isotope": "87Sr", "quadrupole_coupling_size_MHz": 21.8, "highest_NQR_line_MHz": 3.63}, "Pt": {"Vzz_1e21_V_per_m2": 7.47, "asymmetry": 0.0, "Vzz_axis": "along c"}, "Ga1": {"Vzz_1e21_V_per_m2": -2.79, "asymmetry": 0.0, "isotope": "69Ga", "quadrupole_coupling_size_MHz": 11.6, "highest_NQR_line_MHz": 5.78}, "Ga2": {"Vzz_1e21_V_per_m2": 6.61, "asymmetry": 0.07, "isotope": "69Ga", "quadrupole_coupling_size_MHz": 27.3, "highest_NQR_line_MHz": 13.7}}}, "structure": {"cell": {"a": 4.375, "c": 8.112}, "sites": [["Sr", "1a", 0, 0, 0], ["Pt", "1b", 0, 0, 0.5], ["Ga", "2h", 0.5, 0.5, 0.1528], ["Ga", "4i", 0, 0.5, 0.3311]], "relaxed_in": "r²SCAN", "starting_structure": "a calculated one from the Open Quantum Materials Database"}, "ground_state": {"method": "r²SCAN", "program": "dft", "energy_above_hull_meV_per_atom": 0, "magnetic_order": "none"}, "notes_on_the_results": {"notes": ["By Löwdin's projections in the DFT code, Pt's d orbitals hold 8.98 electrons, and dxy + dx²−y² − (dxz + dyz)/2 − dz² is −0.07, with z along the axis of Vzz. These counts move charge from anions to cations, so they compare only between sites with like neighbours, and to about 0.03 electron. A positive imbalance makes Vzz more positive, but uneven p orbitals, which aren't counted, often outweigh it.", "The gradient at Pt is what is left of large parts that cancel.", "At Sr, Ga1 and Ga2, a coarser mesh of k-points may change the gradient by up to a quarter, or by 0.04 × 10²¹ V/m² where it is small."]}, "run_times": {"this_property": ["r²SCAN single point with electric field gradients (8 atoms, 2,366 k-points): 52 s on 4 vCPUs (Intel Xeon).", "r²SCAN single point with electric field gradients on a coarser k-mesh as a check (8 atoms, 1,210 k-points): 41 s on 4 vCPUs (Intel Xeon).", "r²SCAN single point (8 atoms, 576 k-points): 23 s on 4 vCPUs (AMD EPYC).", "Together these used 7.7 vCPU-minutes."]}}